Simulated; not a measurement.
{"material": "amorphous Ge₃₀Sb₈Se₃₅Te₂₇", "nominal_atomic_percent": {"Ge": 30.0, "Sb": 8.0, "Se": 35.0, "Te": 27.0}, "how_its_cells_were_made": "A learned potential (a NEP) cooled 6 melts of about 100 atoms (starting temperature 1200 K) at 0.7 K/ps, under 0.3 GPa, and another, PET-MAD, annealed them. VASP, in r²SCAN+rVV10 without spin, then relaxed each glass's atoms and volume at 0 K. The melts were cooled under a load, which was chosen to bring six trial glasses near their measured densities. So fast a quench leaves more disorder than a real glass has, and the composition may really crystallise or unmix.", "cell": "Number 1 of 6. One cell's values scatter about the glass's.", "atoms_in_the_cell": {"Ge": 30, "Sb": 8, "Se": 35, "Te": 27}, "structure": {"method": "A learned potential's quench, last relaxed in r²SCAN+rVV10 by our DFT code.", "cubic_cell_side_angstrom": 14.767, "positions_angstrom": {"Ge": [[10.82, 8.01, 6.61], [8.1, 8.16, 10.97], [12.14, 12.17, 13.77], [10.66, 2.21, 1.59], [14.6, 11.76, 13.62], [9.51, 4.68, 12.43], [2.38, 5.42, 12.58], [4.66, 4.23, 8.71], [6.64, 11.2, 10.6], [4.75, 8.5, 9.16], [14.67, 0.2, 8.43], [1.92, 6.89, 6.92], [4.08, 5.44, 1.11], [6.05, 11.68, 2.47], [13.86, 7.67, 8.94], [12.14, 10.58, 8.74], [3.28, 3.58, 2.55], [10.74, 13.52, 0.52], [3.05, 5.04, 5.74], [14.03, 8.79, 12.82], [11.6, 2.09, 7.24], [3.93, 0.71, 1.94], [11.95, 4.05, 10.3], [6.2, 7.51, 3.5], [8.33, 3.02, 9.65], [2.44, 12.49, 0.65], [7.16, 14.06, 1.7], [11.48, 8.64, 1.26], [4.85, 10.09, 5.67], [13.1, 13.48, 10.59]], "Sb": [[7.35, 3.28, 0.81], [0.04, 5.5, 1.01], [13.23, 10.02, 4.64], [9.08, 4.55, 5.69], [12.36, 0.08, 4.31], [8.15, 13.48, 8.45], [3.9, 1.72, 11.67], [3.82, 9.16, 14.51]], "Se": [[5.55, 0.44, 0.23], [10.32, 0.75, 5.76], [8.49, 1.43, 2.44], [9.64, 5.17, 10.05], [11.43, 4.42, 6.75], [1.56, 4.37, 4.01], [14.07, 0.91, 10.62], [11.45, 7.87, 8.91], [7.6, 3.18, 7.28], [4.42, 10.76, 9.8], [5.88, 6.99, 10.54], [8.17, 10.88, 8.77], [12.92, 10.46, 2.15], [4.64, 9.36, 3.36], [14.41, 9.79, 8.12], [14.59, 11.76, 11.16], [3.28, 3.09, 6.98], [8.71, 6.93, 6.78], [4.42, 4.78, 13.6], [2.54, 7.57, 9.08], [5.66, 8.29, 6.96], [11.2, 0.96, 14.45], [12.86, 13.31, 8.18], [2.23, 6.94, 1.38], [11.73, 3.97, 12.75], [2.2, 2.05, 1.06], [13.88, 6.85, 11.15], [4.85, 2.15, 3.59], [13.23, 7.22, 14.67], [14.67, 5.83, 7.65], [2.61, 10.69, 6.25], [12.52, 2.33, 3.05], [0.82, 13.9, 14.42], [7.17, 9.94, 12.48], [0.55, 4.29, 13.56]], "Te": [[2.36, 3.85, 10.42], [8.84, 6.99, 13.32], [8.46, 8.63, 3.98], [8.36, 12.95, 14.4], [3.1, 13.31, 3.04], [6.87, 13.75, 10.93], [2.59, 14.05, 11.06], [5.49, 5.33, 4.79], [2.36, 14.08, 8.36], [7.79, 2.68, 12.82], [10.73, 10.61, 6.21], [4.42, 11.84, 13.84], [5.44, 1.69, 9.35], [8.29, 10.26, 1.73], [12.49, 7.3, 4.75], [14.17, 2.1, 6.75], [6.33, 6.74, 1.05], [10.67, 1.56, 9.59], [1.64, 8.69, 5.01], [11.15, 9.76, 13.52], [6.79, 11.84, 5.2], [10.85, 13.31, 11.75], [9.83, 4.65, 1.31], [2.1, 8.07, 12.42], [1.59, 10.1, 1.2], [5.87, 13.99, 6.71], [10.4, 13.2, 3.07]]}}, "density": {"method": "The volume that VASP's r²SCAN+rVV10 gave after the learned potential's quench.", "known_error": "It was about 4% under the measured density in 32 chalcogenide glasses and films.", "g_per_cm3": 4.83}, "thermal_conductivity": {"method": "Calculated by the harmonic theory of Allen and Feldman, in r²SCAN+rVV10 without spin, by our plane-wave PAW DFT code. That relaxed the cell's atoms again at its volume, to 0.003 eV/Å, and found its force constants by perturbation theory, at 300 eV and Γ. They were interpolated to 4×4×4 wavevectors, with the long-ranged forces of the Born charges. A mode's diffusivity sums its couplings to the others by the heat flux, and we gave that sum's delta function a Gaussian's standard deviation of 0.35 meV, which is four spacings of the lower half of the modes. The modes have Bose–Einstein statistics, and the structure is frozen at every temperature. Anharmonicity, the long free paths of sound waves, any electrons' heat and a film's interfaces are left out.", "known_error": "It usually reads low, and it failed its check on changes. For about 35 chalcogenide glasses and films at room temperature, it gave a median of about 0.75 of the measured value, and 0.6 to 1.15 for eight in ten. Most bulk selenides read about 0.7, as did Ge₂Sb₂Te₅, the best-measured film, while one laboratory's films and two Te-rich glasses mostly read high. It followed the changes among bulk Ge–Ga–Se glasses, but among like tellurides it did worse than assuming none. Other temperatures are unchecked, and many such glasses soften or crystallise below 600 K.", "at_300_k_w_per_m_k": 0.127, "along_x_y_and_z_at_300_k_w_per_m_k": [0.109, 0.139, 0.131], "by_temperature_w_per_m_k": {"100 K": 0.117, "150 K": 0.123, "200 K": 0.125, "250 K": 0.126, "300 K": 0.127, "400 K": 0.127, "500 K": 0.127, "600 K": 0.128}}, "dielectric_response": {"method": "Perturbation theory in r²SCAN+rVV10 by our DFT code, on one shifted k-point, with the ions' part from the harmonic modes at Γ. One soft mode can dominate that part in a cell.", "known_error": "These weren't checked against measurements, and defect levels in a quenched cell's gap can inflate them. In 99 chalcogenide cells the electronic constant was a median 6% above that of a method in VASP, and the static one 9%. In this cell, the program warned that the k-points may be too few for this response.", "electronic_dielectric_constant": 10.3, "static_dielectric_constant": 15.5, "mean_born_charges_e": {"Ge": 2.18, "Sb": 2.12, "Se": -1.61, "Te": -0.97}}, "run_times": ["r²SCAN+rVV10 relaxation, perturbation theory with a field and Allen–Feldman sums in our DFT code (100 atoms): 1,626 s on 16 vCPUs (AMD EPYC)."]}